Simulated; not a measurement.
{"formula": "Na2Y2HfSe6", "space_group": "C2/m", "property": "spin–orbit splittings at the band edges", "method": {"name": "r²SCAN with spin–orbit coupling", "program": "dft", "known_error": "In our tests on 11 semiconductors with no atom heavier than tellurium, r²SCAN's split-off energies were typically 5% under the measured ones (in Carrier and Wei, arXiv:cond-mat/0403409), while its gaps are usually too narrow, and its spin splittings have had only one test against measurement (Sakano et al., arXiv:1205.3005)."}, "notes": ["The bands, and so the gap, were made self-consistent with spin–orbit coupling, with no atom moved.", "The crystal has an inversion, which with time reversal keeps every level twofold, so no band's spins are split.", "Coordinates of k are in the reciprocal axes of the conventional cell.", "The remaining notes are on the crystal's structure and ground state.", "The gap in r²SCAN+rVV10 is typically 20 to 30% too narrow, by our tests.", "With spin–orbit coupling a gap in r²SCAN+rVV10 is usually too narrow, so it needn't be nearer the real one than the gap without."], "values": {"r²SCAN_gap_without_the_coupling_eV": 1.85, "r²SCAN_gap_with_the_coupling_eV": 1.7, "valence_top_at": "Γ", "conduction_bottom_at": "zone-boundary point k = (0, 1, 0)", "valence_split_off_energy_eV": 0.45, "valence_spin_splitting_meV": 0, "valence_spin_splitting_coefficient_α_eV_Å": 0, "conduction_spin_splitting_meV": 0, "conduction_spin_splitting_coefficient_α_eV_Å": 0}, "structure": {"cell": {"a": 6.98, "b": 11.976, "c": 7.27, "beta": 108.93}, "sites": [["Na", "4g", 0, 0.1711, 0], ["Y", "4h", 0, 0.3335, 0.5], ["Hf", "2c", 0, 0, 0.5], ["Se", "4i", 0.2376, 0, 0.2737], ["Se", "8j", 0.236, 0.1579, 0.7282]], "relaxed_in": "r²SCAN+rVV10", "starting_structure": "a calculated one from the Alexandria database"}, "ground_state": {"method": "r²SCAN+rVV10", "program": "dft", "energy_above_hull_meV_per_atom": 25, "magnetic_order": "none"}, "notes_on_the_results": {"notes": ["Without the coupling, the valence edge at Γ has three levels within 256 meV. With it, the second pair of levels there lies 145 meV lower than the first, and the third 569 meV lower. That fits one threefold level which the crystal field has split, with a split-off energy of 446 meV, though the levels' orbitals weren't examined.", "Without the coupling, the conduction edge isn't a threefold level that lies clear of the other bands, so it gets no split-off energy."]}, "run_times": {"this_property": ["r²SCAN single point, 2 runs (11 atoms): 9 s (32 k-points) and 73 s (160 k-points) on 4 vCPUs (Intel Xeon).", "r²SCAN single point with band energies (11 atoms, 32 k-points, bands at 83 k-points): 13 s on 16 vCPUs (Intel Xeon).", "r²SCAN single point with band energies, 2 runs (11 atoms, 32 k-points): 21 s (bands at 15 k-points) and 24 s (bands at 35 k-points) on 4 vCPUs (Intel Xeon).", "r²SCAN+SOC single point with band energies (11 atoms, 32 k-points, with a search for the band edges over many further k-points): 28 s on 16 vCPUs (Intel Xeon).", "Together these used 19 vCPU-minutes."]}}